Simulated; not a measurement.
{"formula": "PbMn7O12", "space_group": "Im-3", "property": "magnetic ground state among collinear orders", "method": {"name": "r²SCAN+U (U = 1.7 eV on Mn)", "program": "dft", "known_error": "On oxides and halides with a U in our tests, it told rightly whether a magnet has a net moment or is an antiferromagnet in 158 of 184, missed measured ordered moments by 0.3 μB on average, and gave an order to 10 of 11 that really have none. Its competing phases and elements may have used one too. Put on one zero, their energies agreed within 0.13 meV per atom in nine of ten, but about one magnetic run in fifty ended in another state."}, "notes": ["The moments are spins alone, and a site's is that within a sphere whose radius is about 0.4 of its atom's shortest bond.", "A label such as Mn1 counts that element's sites, in the structure's order.", "The values with spin–orbit coupling rest on a further run, with no atom moved and the spins started along c. All the others leave it out.", "The polarisation is averaged over about 0.1 eV."], "caution": "Some of these results are doubtful; see the notes after them.", "values": {"magnetic_order": "ferromagnetic", "kind_of_order_is_decided_in_this_method": false, "net_moment_μB_per_formula_unit": 27.0, "magnetisation_T": 1.52, "site_moments_μB": {"Mn1": 3.45, "Mn2": 3.38, "O": -0.05}, "spin_polarisation_at_fermi_level_percent": 100, "whole_band_gap_of_the_insulating_spin_eV": 3.23, "with_spin_orbit": {"sizes_of_spin_moments_μB": {"Mn": 3.41}, "net_spin_moment_μB_per_formula_unit": 26.99}, "without_it_on_the_same_k_points": {"sizes_of_spin_moments_μB": {"Mn": 3.41}, "net_spin_moment_μB_per_formula_unit": 27.0}, "list_of_orders": [{"order": "parallel spins", "energy_meV_per_magnetic_atom": 0}, {"order": "spins opposed in 1/3 of the Mn1–Mn2 pairs at 3.23 Å and none of the Mn2–Mn2 pairs at 3.72 Å", "energy_meV_per_magnetic_atom": 22}, {"order": "spins opposed in 1/4 of the Mn1–Mn2 pairs at 3.23 Å and 1/3 of the Mn2–Mn2 pairs at 3.72 Å", "energy_meV_per_magnetic_atom": 66}, {"order": "spins opposed in all of the Mn1–Mn2 pairs at 3.23 Å and none of the Mn2–Mn2 pairs at 3.72 Å", "energy_meV_per_magnetic_atom": 86}]}, "structure": {"cell": {"a": 7.448}, "sites": [["Pb", "2a", 0, 0, 0], ["Mn", "6b", 0, 0.5, 0.5], ["Mn", "8c", 0.25, 0.25, 0.25], ["O", "24g", 0, 0.1813, 0.3141]], "relaxed_in": "r²SCAN+U (U = 1.7 eV on Mn)", "starting_structure": "a calculated one from the Materials Project"}, "ground_state": {"method": "r²SCAN+U", "program": "dft", "energy_above_hull_meV_per_atom": 17}, "notes_on_the_results": {"notes": ["By their coarse meshes of k-points, the list's energies can be several meV off.", "This is the lowest state found from nine collinear starts. The list's distances and energies, per Mn, are from rougher runs with fewer k-points, on the structure relaxed from parallel spins. With the two compared states relaxed and with the full k-points, the best other state lies 21 meV per Mn higher. The list leaves out further states, from +79 up.", "The Mn ions lie on a symmetry axis and, by a rough count from the net moment, may have their d level partly filled, and no run started from a Jahn–Teller distortion that alternates from ion to ion. So r²SCAN+U could have missed a gap that needs such a distortion, or an order of the orbitals or charges.", "The electrons with a U may settle in several states, and this is the lowest that a search found in this cell.", "It is a half-metal, with its gap in the minority spin.", "The crystal comes out as a metal with its U, which suits insulators: a U favours moments, and an order of charges or orbitals that would open a gap can be missed."]}}